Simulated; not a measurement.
{"formula": "SbOCl", "space_group": "P2_1/c", "property": "surface energy and band edges", "of": {"face": "(0 0 1)", "termination": "SbO, with Cl at 1.05 Å beneath it as cut"}, "method": {"name": "r²SCAN on a slab, with HSE06 for the band edges that are marked so", "program": "dft", "known_error": "In our tests on ten faces, ionisation energies were on average 0.4 eV off in HSE06 and 0.8 in r²SCAN, and up to 1.1 and 1.7 too low (MgO), and seven faces' affinities 0.3 and 0.4 eV off on average, and up to 0.9 and 1.2; the surface energy is untested."}, "notes": ["The band edges are the crystal's own, and leave out the face's states in the gap.", "The cut isn't flat, but goes round some atoms.", "The cut breaks 2.3 Sb–O (2.03 Å) bonds per nm², for the two new faces together.", "The slab is bare and stoichiometric. A learned potential (PET-OMat) chose its cut and starting positions, from which r²SCAN relaxed it, with its middle held. A reconstruction may have been missed.", "The remaining notes are on the crystal's structure and ground state.", "The gap in r²SCAN is typically 20 to 30% too narrow, by our tests.", "With spin–orbit coupling a gap in r²SCAN is usually too narrow, so it needn't be nearer the real one than the gap without."], "caution": "The crystal's structure or ground state is in some doubt; see the notes after the results.", "values": {"surface_energy_J_per_m2": 0.27, "ionisation_energy_eV": 6.36, "electron_affinity_eV": 2.77, "ionisation_energy_hse06_eV": 6.74, "electron_affinity_hse06_eV": 2.52, "gap_at_face_eV": 3.44, "empty_surface_states_below_conduction_bottom_eV": 0.16, "tensile_surface_stress_averaged_over_directions_N_per_m": -0.1, "outer_atoms_move_out_from_slab_middle_A": {"Sb": 0.07, "O": 0.12}}, "structure": {"cell": {"a": 8.012, "b": 11.021, "c": 9.644, "beta": 103.63}, "sites": [["Sb", "4e", 0.0287, 0.1677, 0.2344], ["Sb", "4e", 0.2169, 0.5259, 0.0765], ["Sb", "4e", 0.4085, 0.7427, 0.4081], ["O", "4e", 0.0301, 0.067, 0.4077], ["O", "4e", 0.2159, 0.6607, 0.9441], ["O", "4e", 0.2229, 0.6593, 0.2588], ["Cl", "4e", 0.097, 0.1465, 0.867], ["Cl", "4e", 0.3806, 0.598, 0.5883], ["Cl", "4e", 0.395, 0.1089, 0.3496]], "relaxed_in": "r²SCAN", "starting_structure": "a calculated one from the Materials Project", "slab": {"atoms": 108, "thickness_A": 28.1, "surface_cell": {"a": 8.01, "b": 11.02, "gamma": 90.0}}}, "ground_state": {"method": "r²SCAN", "program": "dft", "energy_above_hull_meV_per_atom": 0, "magnetic_order": "none"}, "notes_on_the_results": {"notes": ["The values leave out spin–orbit coupling, which takes the crystal's gap from 3.59 to 3.49 eV, and can move both band edges.", "The remaining notes are on the crystal's structure and ground state.", "The ground state's band edges weren't searched for again with spin–orbit coupling, so its gap with that may be too wide."]}, "run_times": {"this_property": ["The learned potential PET-OMat, first guess at the structure, which DFT may not use (36 atoms): 15 s on 4 vCPUs (AMD EPYC).", "The learned potential PET-OMat, screening and relaxations of candidate slabs, 4 runs: from 92 s (at most 128 atoms, 1 face) to 10 min (at most 128 atoms, 13 faces) on 16 vCPUs (Intel Xeon), summing to 19 min.", "r²SCAN relaxation in a fixed cell, 7 runs (4 k-points, cell with vacuum): from 27 s (36 atoms, 10 steps) to 2.4 min (108 atoms, 8 steps) on 16 vCPUs, summing to 8.0 min.", "r²SCAN single point, 13 runs: from 9 s (36 atoms, 4 k-points, cell with vacuum) to 2.1 min (108 atoms, 6 k-points, cell with vacuum) on 16 vCPUs, summing to 7.2 min.", "r²SCAN single point with band energies, 3 runs (cell with vacuum): from 40 s (72 atoms, 9 k-points, bands at 17 k-points) to 2.0 min (108 atoms, 6 k-points, bands at 14 k-points) on 16 vCPUs (AMD EPYC), summing to 4.6 min.", "r²SCAN single point with band energies, 2 runs (36 atoms, bands at 1 k-point): 39 s (8 k-points) and 41 s (12 k-points) on 4 vCPUs (Intel Xeon).", "HSE06 single point with band energies (36 atoms, 8 k-points, bands at 3 k-points): 39 s on 32 vCPUs (AMD EPYC).", "HSE06 single point, 3 runs (4 k-points, cell with vacuum): from 61 s (36 atoms) to 2.9 min (72 atoms) on 16 vCPUs (AMD EPYC), summing to 6.1 min.", "Together these used 12 vCPU-hours.", "These runs were for 4 cuts of its faces together."]}}